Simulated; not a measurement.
{"formula": "PbSe", "space_group": "Fm-3m", "property": "a dopant's or impurity's charge states, levels and formation energy", "of": {"defect": "Ag on Pb's site"}, "series": ["Guests on Pb's site in PbSe (Fm-3m)", "Ag on Pb's site in different crystals"], "results": {"r²SCAN+rVV10": {"method": {"name": "r²SCAN+rVV10 supercell at one k-point, searched from several starting structures in PBEsol, corrected for its size, and set against HSE06's band edges, with the energies of the states that are stable or nearly so from a larger supercell of 128 atoms at four k-points", "program": "VASP 6.6.1 for the supercells and the alignment of the band edges, and our DFT code for the host's permittivities, gap in HSE06 and competing phases, with our own scripts for the search, the relaxations and the size correction", "known_error": "As it's run here, against 33 measured levels of 4d and 5d metals on a site (21 in Si or Ge), this method was 0.18 eV off on average, or 14% of the gap (35% at worst), and mostly too high, where guessing mid-gap is 26% off. Any that it didn't find in the gap (5) count as at its edge. That passed our mark. As it's run here, 23 levels of single acceptors were 0.20 eV from measured ones on average, or 48% of their mean depth, and mostly too deep. It gave no value for 1 more, which may be the harder ones. For impurities of all sorts it missed our pass mark in Ge, since it lacked over a fifth of the levels and it often mistook the change from one guest to another: 29 levels were 24% of the gap off on average, and mostly too high. The tests of the method as it's run here weren't blind: the calculation, and our rules for which values count, were refined after results on those cases had been seen, though nothing was fitted to them. With earlier builds and no larger supercell, a blind test missed our pass mark on 15 acceptors, whose depths were 0.20 eV from measured ones on average (75% of the mean depth), and mostly too large. Formation energies were checked only for 8 interstitial 3d metals in Si, and were 0.43 eV (16%) from measured ones on average, and mostly too low.", "formation_energies": "They are VASP's, all lowered by 0.03 eV, which is our DFT code's difference from it on single points at a charge of −1, each with its own elements. That is because VASP's PAW files here are lighter."}, "values": {"host_band_gap_in_HSE06_eV": 0.72, "stable_charges": [0, -1], "transition_levels": [{"charges": "0/-1", "rests_on": "a hydrogen-like model with r²SCAN's band mass", "above_valence_band_eV": 0.0, "below_conduction_band_eV": 0.72, "kind": "shallow acceptor"}], "formation_energy_with_fermi_level_at_valence_band_top_eV": {"0": 0.4, "-1": 0.4}, "formation_energy_with_fermi_level_in_mid_gap_eV": 0.04, "growth_for_these_energies": {"favours_the_defect": "most", "chemical_potentials_from_elements_at_0_K_eV": {"Ag": -0.16, "Pb": -1.29}, "in_equilibrium_with": ["solid AgSe₂ (structure by analogy)", "solid Ag₂Se from the Materials Project"]}}, "bader_charges": {"method": "Bader's partition of r²SCAN+rVV10's density in our DFT code, on VASP's structures and spins, in units of e. They are usually much smaller than formal charges.", "by_the_cell's_charge": {"−1": {"guest": 0.39, "atom_that_it_replaces": 0.96, "nearest_neighbours": [{"element": "Se", "count": 6, "mean_charge": -0.92, "in_the_perfect_crystal": -0.96}]}}}, "second_code": {"method": "Our DFT code repeated the stable states in r²SCAN+rVV10 as single points on VASP's structures and spins, with its own PAW files and its own energies of the elements. It then searched each for a lower electronic state, with the spin free and the atoms held. The structures, the band edges, any change in a larger supercell and any hydrogen-like estimate are taken from the first calculation, so those aren't checked.", "formation_energy_from_the_elements_in_mid_gap": {"VASP_eV": 1.19, "dft_eV": 1.16, "difference_as_percent": -2.3}, "search_by_charge": {"−1": "It found no state more than 0.05 eV lower."}}}, "HSE06": {"method": {"name": "HSE06 supercell at one k-point, with the atoms relaxed from where r²SCAN+rVV10 left them after a search in PBEsol, and corrected for its size, with r²SCAN+rVV10's changes of energy in a larger supercell of 128 atoms at four k-points", "program": "Our DFT code, after the semilocal runs in VASP 6.6.1, with our own scripts for the search, the relaxations and the size correction", "known_error": "As it's run here, against 33 measured levels of 4d and 5d metals on a site (21 in Si or Ge), this method was 0.12 eV off on average, or 10% of the gap (32% at worst), and mostly too high, where guessing mid-gap is 26% off. Any that it didn't find in the gap (6) count as at its edge. That passed our mark. As it's run here, 22 levels of single acceptors were 0.12 eV from measured ones on average, or 29% of their mean depth. It gave no value for 2 more, which may be the harder ones. For impurities of all sorts it missed our pass mark in Ge, since it lacked over a fifth of the levels and it often mistook the change from one guest to another: 30 levels were 24% of the gap off on average, and mostly too high. The tests of the method as it's run here weren't blind: the calculation, and our rules for which values count, were refined after results on those cases had been seen, though nothing was fitted to them."}, "values": {"host_band_gap_eV": 0.72, "stable_charges": [0, -1], "transition_levels": [{"charges": "0/-1", "rests_on": "a hydrogen-like model with r²SCAN's band mass", "above_valence_band_eV": 0.0, "below_conduction_band_eV": 0.72, "kind": "shallow acceptor"}]}}, "DD-RSH-CAM": {"method": {"name": "DD-RSH-CAM supercell at one k-point, with the atoms relaxed from where r²SCAN+rVV10 left them after a search in PBEsol, and corrected for its size, with r²SCAN+rVV10's changes of energy in a larger supercell of 128 atoms at four k-points", "program": "Our DFT code, after the semilocal runs in VASP 6.6.1, with our own scripts for the search, the relaxations and the size correction", "known_error": "As it's run here, against 31 measured levels of 4d and 5d metals on a site (21 in Si or Ge), this method was 0.17 eV off on average, or 13% of the gap (32% at worst), and mostly too high, where guessing mid-gap is 25% off. Any that it didn't find in the gap (6) count as at its edge. That passed our mark. It gave no value for 2 more. As it's run here, 20 levels of single acceptors were 0.53 eV from measured ones on average, or 122% of their mean depth, and mostly too deep. We count that as a miss. It gave no value for 4 more, which may be the harder ones. For impurities of all sorts it missed our pass mark in Ge, since it lacked over a fifth of the levels and it often mistook the change from one guest to another: 30 levels were 23% of the gap off on average, and mostly too high. The tests of the method as it's run here weren't blind: the calculation, and our rules for which values count, were refined after results on those cases had been seen, though nothing was fitted to them."}, "values": {"host_band_gap_eV": 0.54, "stable_charges": [0, -1], "transition_levels": [{"charges": "0/-1", "rests_on": "a hydrogen-like model with r²SCAN's band mass", "above_valence_band_eV": 0.0, "below_conduction_band_eV": 0.54, "kind": "shallow acceptor"}]}}}, "agreement": "The functionals r²SCAN+rVV10, HSE06 and DD-RSH-CAM agree that this defect can turn negative (an acceptor level), and that it is stable at a charge of 0 and −1. A level counts here however deep it is, and needn't dope the crystal. The one level that can be compared is (0/−1): r²SCAN+rVV10, HSE06 and DD-RSH-CAM make it shallow by the same hydrogen-like model, and differ by under 1% of the gap. These results aren't independent: the hybrids start from r²SCAN+rVV10's structures and spins, or from each other's, and try no other charge, and r²SCAN+rVV10 takes HSE06's band edges.", "formation_energy_from_the_elements_in_mid_gap": {"about": "The guest comes from its element at 0 K, and any atom that it replaces returns to its own, so no compound limits their chemical potentials. The Fermi level is in the middle of HSE06's gap, and each method has its own lowest charge there. The elements have r²SCAN's structures and magnetic orders in each method, but for weak moments and moves worth under 0.05 eV, and any change that r²SCAN found in a larger supercell is added in each. Unless it's noted otherwise, the r²SCAN and rev-vdW-DF2 values are VASP's, shifted by our DFT code's difference from it on single points in r²SCAN. The HSE06 value comes from the same code and supercells as its levels, with no dispersion forces. The rev-vdW-DF2 value comes from single points in VASP on r²SCAN's structures and spins, at each charge within 0.5 eV of the lowest in r²SCAN. HSE06's and rev-vdW-DF2's formation energies haven't been checked against measurements.", "r²SCAN+rVV10": {"program": "VASP, shifted towards our DFT code", "charge": -1, "energy_eV": 1.16}, "HSE06": {"program": "our DFT code", "charge": -1, "energy_eV": 0.86, "by_charge_with_fermi_level_at_valence_band_top_eV": {"−1": 1.22}}, "rev-vdW-DF2": {"program": "VASP, shifted towards our DFT code", "charge": -1, "energy_eV": 1.08}, "agreement": {"on_the_sign": "they agree", "spread_eV": 0.3, "spread_as_percent_of_the_mean_size": 29}}, "explaining_quantities": {"about": "These are for the first supercell, and the charges that came out stable, except those whose energy is only an estimate. Each functional relaxes from the last one's structure, and stops once it's predicted to gain under 8 meV more (16 in r²SCAN, after its first step), so distances may be a few hundredths of an Å off its own minimum, or still the last one's. One k-point can split bonds that should be equal, by as much as 6% for a soft centre in a narrow gap, and so a splitting of that size doesn't show a real distortion. A guest's move off its site may be false too. Orbitals are Kohn–Sham ones at the supercell's one k-point, which misses the band edges, and count from that functional's own valence-band top with no correction for the cell's charge, so they aren't transition levels. The nearest atoms needn't all be bonded.", "host_band_edges_on_r²SCAN+rVV10's_structure_with_the_mean_potentials_aligned": {"r²SCAN+rVV10": {"valence_band_top_eV": 0.0, "conduction_band_bottom_eV": 0.57}, "HSE06": {"valence_band_top_eV": -0.12, "conduction_band_bottom_eV": 0.6}}, "host_static_permittivity_in_r²SCAN_principal_values": [215.4, 215.4, 215.4], "r²SCAN+rVV10": {"moments_and_shares": "within VASP's atomic spheres", "nearest_atoms_of_the_replaced_atom_Å": {"Se": [3.07, 3.07, 3.07, 3.07, 3.07, 3.07]}, "by_charge": {"-1": {"nearest_atoms_Å": {"Se": [2.83, 2.83, 2.86, 3.15, 3.19, 3.19]}, "guest_off_its_site_Å": 0.27, "largest_move_of_a_host_atom_Å": 0.14, "the_cell's_moment_μB": 0, "highest_filled_orbital": {"eV": -0.34, "percent_on_the_guest": 1}, "lowest_empty_orbital": {"eV": 0.94, "percent_on_the_guest": 0}}}}, "HSE06": {"moments_and_shares": "Hirshfeld's and Voronoi's, in our DFT code", "nearest_atoms_of_the_replaced_atom_Å": {"Se": [3.07, 3.07, 3.07, 3.07, 3.07, 3.07]}, "by_charge": {"-1": {"nearest_atoms_Å": {"Se": [2.85, 2.85, 2.89, 3.18, 3.23, 3.24]}, "guest_off_its_site_Å": 0.27, "largest_move_of_a_host_atom_Å": 0.12, "the_cell's_moment_μB": 0, "highest_filled_orbital": {"eV": -0.39, "percent_on_the_guest": 1}, "lowest_empty_orbital": {"eV": 1.12, "percent_on_the_guest": 0}}}}, "DD-RSH-CAM": {"moments_and_shares": "Hirshfeld's and Voronoi's, in our DFT code", "nearest_atoms_of_the_replaced_atom_Å": {"Se": [3.07, 3.07, 3.07, 3.07, 3.07, 3.07]}, "by_charge": {"-1": {"nearest_atoms_Å": {"Se": [2.87, 2.87, 2.9, 3.18, 3.23, 3.23]}, "guest_off_its_site_Å": 0.26, "largest_move_of_a_host_atom_Å": 0.12, "the_cell's_moment_μB": 0, "highest_filled_orbital": {"eV": -0.42, "percent_on_the_guest": 0}, "lowest_empty_orbital": {"eV": 0.94, "percent_on_the_guest": 0}}}}}, "structure": {"host": {"relaxed_in": "r²SCAN+rVV10", "relaxed_by": "our DFT code", "cell": {"a": 6.141}, "sites": [["Pb", "4a", 0, 0, 0], ["Se", "4b", 0.5, 0.5, 0.5]], "starting_structure": "a measured one from the Crystallography Open Database"}, "defect_in_r²SCAN+rVV10": {"supercell_vectors_Å": [[9.211, 0.0, -9.211], [0.0, 9.211, -9.211], [9.211, 9.211, 0.0]], "the_16_nearest_atoms_from_the_guest_by_charge_Å": {"-1": [["Se", -0.19, -0.18, 2.82], ["Se", 2.82, -0.18, -0.19], ["Se", -0.19, 2.84, -0.19], ["Se", -0.19, -3.13, -0.19], ["Se", -3.18, -0.17, -0.19], ["Se", -0.2, -0.17, -3.18], ["Pb", -0.12, 2.89, 2.93], ["Pb", 2.93, 2.89, -0.12], ["Pb", 2.94, -0.16, 2.94], ["Pb", -3.12, 2.9, -0.12], ["Pb", -0.12, 2.9, -3.13], ["Pb", -3.14, -0.16, 2.92], ["Pb", 2.92, -0.16, -3.14], ["Pb", 2.93, -3.18, -0.12], ["Pb", -0.12, -3.18, 2.93], ["Pb", -3.13, -3.19, -0.12]]}}}, "notes": {"on all the methods": ["Charges from +1 to −3 were calculated, in a supercell of 54 atoms whose images lie 13.0 Å apart. There, at one mean-value k-point, away from Γ, VASP relaxed 30 defect structures with PBEsol, and then, with r²SCAN+rVV10, the best at each charge that the defect held. A relaxation stops, often at its first step in the second functional, once it is predicted to gain under 4 meV more in the first or 8 meV in the second (16 after its first step), and that gain is counted. One that runs out of steps may have up to 50 meV left. The size correction (after Kumagai and Oba) uses a static permittivity of over 200. Of the structures in PBEsol, 12 began from random distortions, at a charge of −1. Where PBEsol left other forms near the best there, the lowest few were relaxed in r²SCAN+rVV10 too. Last, one in PBEsol began from the best structure of a nearby charge. That stage found no clearly lower state that is counted. Since the first supercell's size can decide between close structures, three more of them, at a charge of −1, were relaxed in r²SCAN+rVV10 in a larger one too. No clearly lower state came of that.", "Only the nearest neighbours are listed, so longer bonds may be left out.", "Every value leaves out spin–orbit coupling, which in r²SCAN+rVV10 narrows the host's gap by 0.54 eV (95%).", "The host was relaxed with its symmetry kept. On a coarser k-mesh that both codes took, VASP's gap with the supercell's PAW files differs from our DFT code's in HSE06 by +0.020 eV (+2.7%), and in DD-RSH-CAM by +0.061 eV (+11.4%). The conduction-band bottom is set by our DFT code's gap, so depths below it from VASP's cells would change by as much against VASP's own.", "DD-RSH-CAM's share of exact exchange comes from the electronic permittivity in r²SCAN, and wasn't made self-consistent. Fitted to the screening in the random-phase approximation on r²SCAN's bands, its inverse range is 1.19 Å⁻¹.", "Spin–orbit coupling closes the host's gap in r²SCAN, or nearly does, and may invert its bands, so that gap's change may understate how far the edges move.", "The search can still miss a lower structure. In 91 settled defects of a random sample, twelve further random starting structures at each charge that they held lowered the least energy at some Fermi level by over 0.1 eV in 11, in r²SCAN's first supercell. The median of those falls was 0.4 eV (17% of the gap), and the largest 1.9 eV. Counting unstable charges too, 27 of 424 states fell by over 0.1 eV. This record's values include no such further random structures.", "To scale any error here, 0.1 eV is 14% of this crystal's gap in HSE06. The tests and other runs of ours that the methods' notes cite mostly used earlier builds of the programs."], "on r²SCAN+rVV10": ["Aligned by the mean electrostatic potential, HSE06's valence-band top lies 0.12 eV below r²SCAN+rVV10's, and its conduction-band bottom 0.03 eV above r²SCAN+rVV10's, whose gap is 0.57 eV with the supercell's settings. Unless it is said below, a deep level stays put while those edges move, so its depth changes by that edge's shift.", "With r²SCAN+rVV10, VASP also relaxed the states that are stable or nearly so in a larger supercell, of 128 atoms whose images lie 17.4 Å apart, and corrected them likewise. That changed their energies by +0.07 eV at −1. In that cell they and the perfect crystal were last relaxed with four k-points in place of one, which by itself changed their energies by up to 0.02 eV. The results include those changes, while the structures are the first cell's. Any other charge takes the change of the nearest one that was repeated. Counting from the valence-band top, the first cell alone gave (0/−1) shallow, under 0.01 eV from the valence-band top by a hydrogen-like model.", "The level (0/−1) is shallow: no deeper state of its hole was found by a search that began in PBEsol, and a hydrogen-like model with a calculated band mass of 0.15 free-electron masses binds it by under 0.01 eV.", "At a charge of −1, it has 6 Se at 2.83 to 3.19 Å, where Pb had 6 Se at 3.07 Å, and lies 0.3 Å off the site.", "Where Ag has a partly filled d or f shell, its levels are less sure, since r²SCAN misplaces such a shell.", "With the Fermi level at the valence-band top, the formation energy is 1.58 eV at a charge of +1. By these runs that charge is never stable, and in a larger cell the defect may not keep it.", "With the Fermi level less than 0.32 eV below the conduction-band bottom its energy is below zero, so it would form until it had pushed the Fermi level back.", "The chemical potentials rest on energies at 0 K in r²SCAN+rVV10, by our DFT code, of the elements, the host and any competing phases, each relaxed within its symmetry and searched for lower magnetic states in small cells. Those phases were picked from lists of known and predicted crystals by earlier calculations and learned potentials' estimates, so one may have been missed. Unmeasured cells that seem to be only the host with a little of the guest weren't counted.", "The potentials depend on a compound of which our lists have no measured structure. If it isn't really so stable, the defect would usually cost less."], "on HSE06": ["Our DFT code then relaxed the perfect cell and three of the defect's structures in HSE06, on the same lattice but without dispersion forces. The perfect cell's atoms hardly moved. The valence-band top is the perfect cell's highest level, moved by HSE06's step from its k-point to the true top, and the gap of 0.7 eV is HSE06's by our DFT code.", "At each structure's end our DFT code searched for a lower electronic state, with the net spin free. The atoms were held in that search, so it can miss a state that is lower only once they have moved. For the states that count it found none more than 0.03 eV lower.", "With r²SCAN+rVV10, VASP also relaxed the states that are stable or nearly so in a larger supercell, of 128 atoms whose images lie 17.4 Å apart, and corrected them likewise. That changed their energies by +0.07 eV at −1. In that cell they and the perfect crystal were last relaxed with four k-points in place of one, which by itself changed their energies by up to 0.02 eV. HSE06 wasn't run in that cell, and its energies at those charges are given the same changes. Any other charge takes the change of the nearest one that was repeated.", "As the Fermi level rises through the gap, the defect's charge goes from 0 to −1. (0/−1) is shallow: no deeper state of its hole was found, and a hydrogen-like model with a calculated band mass of 0.15 free-electron masses binds it by under 0.01 eV. No positive state was found to be stable in the gap.", "Counting from the valence-band top, the study from r²SCAN+rVV10's energies, in the same gap, has (0/−1) shallow, under 0.01 eV from the valence-band top by a hydrogen-like model.", "At a charge of −1, it has 6 Se at 2.85 to 3.24 Å, where Pb had 6 Se at 3.07 Å, and lies 0.3 Å off the site.", "In HSE06 some of the charge is in a band at a charge of 0, so that state is left out.", "The defect's own relaxation in HSE06 gained 0.02 eV at +1 and 0.02 eV at −1.", "Where Ag has a partly filled d or f shell, its levels are less sure, since its starting structures and spins come from semilocal functionals, and a hybrid too can misplace such a shell.", "These further numbers aren't settled. A state at a charge of 0 isn't counted, since some of the charge is in a band. If it is counted, then by HSE06's own states, at +1, 0 and −1, (0/−1) lies 0.28 eV inside the valence band. The energy of so spread a hole depends on the cell. At its one k-point, the perfect crystal's highest filled level lies 0.39 eV below the valence-band top, and the hole gains up to 0.08 eV by exchange with itself.", "A shallow level's depth isn't the hybrid's own, since the model takes the mass and permittivity that the study in r²SCAN used."], "on DD-RSH-CAM": ["Our DFT code then relaxed the perfect cell and three of the defect's structures in DD-RSH-CAM, on the same lattice but without dispersion forces. The perfect cell's atoms hardly moved. The valence-band top is the perfect cell's highest level, moved by DD-RSH-CAM's step from its k-point to the true top, and the gap of 0.5 eV is DD-RSH-CAM's by our DFT code. DD-RSH-CAM's share of exact exchange falls from 100% at short range to 6% at long range, which is the inverse of the crystal's electronic permittivity, and is half way between at 0.4 Å.", "At each structure's end our DFT code searched for a lower electronic state, with the net spin free. The atoms were held in that search, so it can miss a state that is lower only once they have moved. For the states that count it found none more than 0.03 eV lower.", "With r²SCAN+rVV10, VASP also relaxed the states that are stable or nearly so in a larger supercell, of 128 atoms whose images lie 17.4 Å apart, and corrected them likewise. That changed their energies by +0.07 eV at −1. In that cell they and the perfect crystal were last relaxed with four k-points in place of one, which by itself changed their energies by up to 0.02 eV. DD-RSH-CAM wasn't run in that cell, and its energies at those charges are given the same changes. Any other charge takes the change of the nearest one that was repeated.", "As the Fermi level rises through the gap, the defect's charge goes from 0 to −1. (0/−1) is shallow: no deeper state of its hole was found, and a hydrogen-like model with a calculated band mass of 0.15 free-electron masses binds it by under 0.01 eV. No positive state was found to be stable in the gap.", "Counting from the valence-band top, the study from r²SCAN+rVV10's energies, in HSE06's gap of 0.7 eV, has (0/−1) shallow, under 0.01 eV from the valence-band top by a hydrogen-like model.", "At a charge of −1, it has 6 Se at 2.87 to 3.23 Å, where Pb had 6 Se at 3.07 Å, and lies 0.3 Å off the site.", "In DD-RSH-CAM some of the charge is in a band at a charge of 0, so that state is left out.", "The defect's own relaxation in DD-RSH-CAM gained 0.02 eV at +1 and 0.02 eV at −1.", "Where Ag has a partly filled d or f shell, its levels are less sure, since its starting structures and spins come from semilocal functionals, and a hybrid too can misplace such a shell.", "These further numbers aren't settled. A state at a charge of 0 isn't counted, since some of the charge is in a band. If it is counted, then by DD-RSH-CAM's own states, at +1, 0 and −1, (0/−1) lies 0.29 eV inside the valence band. The energy of so spread a hole depends on the cell. At its one k-point, the perfect crystal's highest filled level lies 0.41 eV below the valence-band top, and the hole gains up to 0.10 eV by exchange with itself.", "A shallow level's depth isn't the hybrid's own, since the model takes the mass and permittivity that the study in r²SCAN used."]}, "run_times": ["HSE06 single point, with a search for lower states, in our DFT code (54 atoms): 607 s on 8 vCPUs (AMD EPYC).", "HSE06 relaxation, with a search for lower states, in our DFT code, 4 runs (54 atoms): 148 to 1,989 s each on 8 vCPUs (AMD EPYC, Intel Xeon).", "HSE06 band edges of the host in our DFT code (2 atoms): 20 s on 16 vCPUs (Intel Xeon).", "DD-RSH-CAM single point, with a search for lower states, in our DFT code (54 atoms): 365 s on 8 vCPUs (AMD EPYC).", "DD-RSH-CAM relaxation, with a search for lower states, in our DFT code, 4 runs (54 atoms): 186 to 3,232 s each on 8 vCPUs (AMD EPYC, Intel Xeon).", "DD-RSH-CAM band edges of the host in our DFT code (2 atoms): 16 s on 16 vCPUs (Intel Xeon).", "HSE06 single point of a reference in our DFT code, 2 runs (1 atoms): 9 to 13 s each on 8 vCPUs (AMD EPYC, Intel Xeon).", "r²SCAN+rVV10 single point, with a search for lower states, in our DFT code, 2 runs (54 atoms): 60 to 123 s each on 8 vCPUs (AMD EPYC, Intel Xeon).", "r²SCAN+rVV10 single point of a reference in our DFT code, 2 runs (1 atoms): 4 s each on 8 vCPUs (AMD EPYC)."]}